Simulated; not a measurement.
{"formula": "La3RuTe2", "space_group": "I4/mmm", "property": "electric field gradients and quadrupole couplings", "method": {"name": "r²SCAN+rVV10", "program": "dft", "known_error": "In our tests on 74 crystals, 83 quadrupole couplings of various elements lay typically 10% from the measured ones, and within 25% four times in five, though small ones can be far off."}, "notes": ["The gradients are for atoms at rest. Vzz is the tensor's principal value of largest size. A coupling is the size of eQVzz/h, for the isotope's tabulated quadrupole moment Q (Stone, IAEA, INDC(NDS)-0833, 2021). A site's number counts its element's sites in the structure's order.", "Spin–orbit coupling is left out, which can move the gradients at and beside Te. In our tests it moved some heavy elements' by next to nothing, and Bi's in Bi₂Se₃ by over half."], "caution": "Some of these results are doubtful; see the notes after them.", "values": {"sites": {"La1": {"Vzz_1e21_V_per_m2": 3.41, "asymmetry": 0.0, "Vzz_axis": "along c (towards a neighbouring Te)", "isotope": "139La", "quadrupole_coupling_size_MHz": 17.0, "highest_NQR_line_MHz": 3.64}, "La2": {"Vzz_1e21_V_per_m2": 8.97, "asymmetry": 0.0, "Vzz_axis": "along c (towards a neighbouring Ru)", "isotope": "139La", "quadrupole_coupling_size_MHz": 44.7, "highest_NQR_line_MHz": 9.58}, "Ru": {"Vzz_1e21_V_per_m2": 16.4, "asymmetry": 0.0, "isotope": "101Ru", "quadrupole_coupling_size_MHz": 183, "highest_NQR_line_MHz": 54.9}, "Te": {"Vzz_1e21_V_per_m2": -2.63, "asymmetry": 0.0}}}, "structure": {"cell": {"a": 4.492, "c": 18.815}, "sites": [["La", "2a", 0, 0, 0], ["La", "4e", 0, 0, 0.362], ["Ru", "2b", 0, 0, 0.5], ["Te", "4e", 0, 0, 0.176]], "relaxed_in": "r²SCAN+rVV10", "starting_structure": "a calculated one from the Alexandria database"}, "ground_state": {"method": "r²SCAN+rVV10", "program": "dft", "energy_above_hull_meV_per_atom": 47, "magnetic_order": "none"}, "notes_on_the_results": {"notes": ["At Ru and Te, a coarser mesh of k-points may change the gradient by up to a quarter, or by 0.04 × 10²¹ V/m² where it is small."]}, "run_times": {"this_property": ["r²SCAN+rVV10 single point with electric field gradients (6 atoms, 1,944 k-points): 13 s on 16 vCPUs (AMD EPYC).", "r²SCAN+rVV10 single point with electric field gradients (6 atoms, 1,125 k-points): 29 s on 4 vCPUs (AMD EPYC).", "Together these used 5.4 vCPU-minutes."]}}